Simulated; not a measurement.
{"formula": "La2PdAl3", "space_group": "R-3m", "property": "Bader charges", "method": {"name": "r²SCAN, with Bader's analysis of the density", "program": "our DFT code", "known_error": "In our tests on over 100 crystals, our DFT code's and VASP's mean charges of an element differed by 0.01 e in the median, and by about 0.3 e at most, in perchlorates, where our DFT code's match a calculation with all the electrons."}, "notes": ["A Bader charge is not an oxidation state: in a salt it's usually smaller, and in an alloy it also counts how the atoms share the space.", "Our own script averages the atoms' charges, and gives any maximum of the density on a bond between two like atoms of a non-metal or metalloid to those atoms.", "Electrons between the atoms, as in an electride, count as an atom's unless the density has a maximum there."], "values": {"mean_charges_e": {"La": 1.14, "Pd": -1.64, "Al": -0.21}, "mean_basin_volumes_Å3": {"La": 22.7, "Pd": 25.8, "Al": 19.1}}, "structure": {"cell": {"a": 5.706, "c": 13.689}, "sites": [["La", "6c", 0, 0, 0.3775], ["Pd", "3a", 0, 0, 0], ["Al", "9d", 0.5, 0, 0.5]], "relaxed_in": "r²SCAN", "starting_structure": "a calculated one from the Alexandria database"}, "ground_state": {"method": "r²SCAN", "program": "our DFT code", "energy_above_hull_meV_per_atom": 22, "magnetic_order": "none"}, "notes_on_the_results": {"notes": ["The remaining notes are on the crystal's structure and ground state.", "Another structure of this formula, one from Alexandria in space group P6_3/mmc, lies 7 meV per atom below the crystal."]}, "run_times": {"this_property": ["Our DFT code, r²SCAN single point with Bader charges (6 atoms, 9×9×9 k-mesh): 16 s on 4 vCPUs (Intel Xeon)."]}}